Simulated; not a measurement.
{"formula": "K3TaO4", "space_group": "I-42m", "property": "band gap", "method": {"name": "HSE06, without phonons or spin–orbit coupling, but for the values that name the coupling", "program": "dft"}, "notes": ["The change that spin–orbit coupling makes to the gap is from HSE06 made self-consistent with it.", "Coordinates of k are in the reciprocal axes of the conventional cell."], "caution": "The crystal's structure or ground state is in some doubt; see the notes after the results.", "structure": {"cell": {"a": 5.686, "c": 10.727}, "sites": [["K", "2a", 0, 0, 0], ["K", "4d", 0, 0.5, 0.25], ["Ta", "2b", 0, 0, 0.5], ["O", "8i", 0.1894, 0.1894, 0.4005]], "relaxed_in": "r²SCAN", "starting_structure": "a calculated one from the Open Quantum Materials Database"}, "values": {"band_gap_eV": 4.98, "gap_type": "indirect", "valence_top_at": "zone-boundary point k = (0, 0, 1)", "conduction_bottom_at": "Γ", "least_direct_gap_eV": 5.03, "least_direct_gap_at": "Γ", "band_gap_with_spin_orbit_eV": 4.98, "least_direct_gap_with_spin_orbit_eV": 5.02}, "ground_state": {"method": "r²SCAN", "program": "dft", "energy_above_hull_meV_per_atom": 49, "band_gap_eV": 3.98, "band_gap_with_spin_orbit_eV": 3.98, "magnetic_order": "none"}, "notes_on_the_results": {"notes": ["The remaining notes are on the crystal's structure and ground state.", "The crystal lies 49 meV per atom above another structure of this formula, one built by analogy with a form of K₃BiO₄, in space group P-1."], "on_the_method": {"known_error": "In our tests on 35 oxides of early transition metals to which it gave over 4 eV, HSE06's gap was always wider than the measured one, mostly an edge of absorption, by 1.0 eV on average."}}, "run_times": {"this_property": ["HSE06 single point with band energies, 2 runs (8 atoms): 7 s (3×3×3 k-mesh, bands at 1 k-point) and 10 s (32 k-points, bands at 2 k-points) on 16 vCPUs (Intel Xeon).", "HSE06+SOC single point with band energies (8 atoms, 3×3×3 k-mesh, bands at 1 k-point): 30 s on 16 vCPUs (Intel Xeon).", "Together these used 13 vCPU-minutes."]}}